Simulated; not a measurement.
{"formula": "Cs2LiScI6", "space_group": "P-3m1", "property": "spin–orbit splittings at the band edges", "method": {"name": "r²SCAN with spin–orbit coupling", "program": "dft", "known_error": "In our tests on 11 semiconductors with no atom heavier than tellurium, r²SCAN's split-off energies were typically 5% under the measured ones (in Carrier and Wei, arXiv:cond-mat/0403409), while its gaps are usually too narrow, and its spin splittings have had only one test against measurement (Sakano et al., arXiv:1205.3005)."}, "notes": ["The bands, and so the gap, were made self-consistent with spin–orbit coupling, with no atom moved.", "The crystal has an inversion, which with time reversal keeps every level twofold, so no band's spins are split.", "Coordinates of k are in the reciprocal axes of the conventional cell.", "The remaining notes are on the crystal's structure and ground state.", "The gap of a halide in r²SCAN+rVV10 is typically 25 to 35% too narrow, by our tests."], "caution": "Some of these results are doubtful; see the notes after them.", "structure": {"cell": {"a": 8.154, "c": 6.892}, "sites": [["Cs", "2d", "1/3", "2/3", 0.2553], ["Li", "1a", 0, 0, 0], ["Sc", "1b", 0, 0, 0.5], ["I", "6i", 0.166, 0.834, 0.7437]], "relaxed_in": "r²SCAN+rVV10", "starting_structure": "a calculated one from the Materials Cloud three-dimensional crystals database, as copied in the data set Massive Atomic Diversity"}, "values": {"r²SCAN_gap_without_the_coupling_eV": 2.49, "r²SCAN_gap_with_the_coupling_eV": 2.39, "valence_top_at": "near k = (0, 0, 0.25)", "conduction_bottom_at": "Γ", "valence_spin_splitting_meV": 0, "valence_spin_splitting_coefficient_α_eV_Å": 0, "conduction_spin_splitting_meV": 0, "conduction_spin_splitting_coefficient_α_eV_Å": 0}, "ground_state": {"method": "r²SCAN+rVV10", "program": "dft", "energy_above_hull_meV_per_atom": 0, "magnetic_order": "none"}, "notes_on_the_results": {"notes": ["Without the coupling, the conduction edge at Γ has three levels within 215 meV. With it, the second pair of levels there lies 198 meV higher than the first, and the third 236 meV higher. The closest fit to one threefold level has a split-off energy of 52 meV. That doesn't count as a value, since unrelated levels can fit an energy so far under their spread by chance.", "Without the coupling, the valence edge isn't a threefold level that lies clear of the other bands, so it gets no split-off energy."]}, "run_times": {"this_property": ["r²SCAN single point, 2 runs (10 atoms): 11 s (36 k-points) and 15 s (150 k-points) on 4 vCPUs (AMD EPYC).", "r²SCAN single point with band energies, 2 runs (10 atoms, 36 k-points): 9 s (bands at 4 k-points) and 21 s (bands at 50 k-points) on 4 vCPUs (AMD EPYC).", "r²SCAN+SOC single point with band energies (10 atoms, 36 k-points, with a search for the band edges over many further k-points): 14 s on 16 vCPUs (AMD EPYC).", "Together these used 7.5 vCPU-minutes."]}}